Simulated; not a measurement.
{"formula": "NaPbAuS2", "space_group": "P2/c", "property": "effective masses", "method": {"name": "r²SCAN+rVV10 without spin–orbit coupling or phonons, as the bare bands' conductivity masses, averaged over each edge's carriers at 300 K", "program": "The DFT code and BoltzTraP2 26.3.1", "known_error": "Without spin–orbit coupling, masses in compounds of Tl, Pb, Bi, Po or At can be far off, and in our tests on two lead chalcogenides were about four times the measured ones or more."}, "notes": ["A carrier's mass is the harmonic mean over directions.", "The distance to the next band is the least at one k-point, among the states within 0.1 eV of the edge.", "Spin–orbit coupling on its heavy atoms can change the masses markedly.", "Coordinates of k are in the reciprocal axes of the conventional cell.", "The remaining notes are on the crystal's structure and ground state.", "Without spin–orbit coupling, the gap in r²SCAN+rVV10 of a compound of Pb, Bi or Po can be far wider than the real one, as it is in PbTe and Bi₂Te₃.", "With spin–orbit coupling a gap in r²SCAN+rVV10 is usually too narrow, so it needn't be nearer the real one than the gap without."], "structure": {"cell": {"a": 6.952, "b": 4.768, "c": 7.522, "beta": 101.72}, "sites": [["Na", "2e", 0, 0.4901, 0.25], ["Pb", "2f", 0.5, 0.8426, 0.25], ["Au", "2a", 0, 0, 0], ["S", "4g", 0.2785, 0.2741, 0.0484]], "relaxed_in": "r²SCAN+rVV10", "starting_structure": "a calculated one from the Alexandria database"}, "values": {"electron_mass_mₑ": 0.33, "electron_masses_by_direction_mₑ": {"along b": 0.26, "at 14° from the normal to the ab plane": 0.33, "at 14° from a": 0.45}, "electron_density_of_states_mass_mₑ": 0.33, "effective_density_of_conduction_states_at_300_K_per_cm3": 4.8e+18, "conduction_bottom_at": "Γ", "distance_to_the_next_conduction_band_eV": 0.79, "hole_mass_mₑ": 0.57, "hole_masses_by_direction_mₑ": {"at 3° from [10−1]": 0.42, "at 8° from [101]": 0.63, "along b": 0.76}, "hole_density_of_states_mass_mₑ": 0.57, "effective_density_of_valence_states_at_300_K_per_cm3": 1.1e+19, "valence_top_at": "zone-boundary point k = (0, 0.5, 0)", "distance_to_the_next_valence_band_eV": 0.7}, "ground_state": {"method": "r²SCAN+rVV10", "program": "dft", "energy_above_hull_meV_per_atom": 38, "magnetic_order": "none"}, "run_times": {"this_property": ["r²SCAN+rVV10 single point with band energies, 6 runs (10 atoms, 36 k-points): from 5 s (bands at 65 k-points) to 29 s (bands at 320 k-points) on 16 vCPUs, summing to 74 s.", "BoltzTraP2, band interpolation and Boltzmann transport (10 atoms, 3 bands, 636 irreducible k-points): 31 s on 4 vCPUs (AMD EPYC).", "Together these used 22 vCPU-minutes."]}}